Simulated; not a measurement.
{"formula": "La4Cu2In5", "space_group": "P2/m", "property": "Bader charges", "method": {"name": "r²SCAN, with Bader's analysis of the density", "program": "our DFT code", "known_error": "In our tests on over 100 crystals, our DFT code's and VASP's mean charges of an element differed by 0.01 e in the median, and by about 0.3 e at most, in perchlorates, where our DFT code's match a calculation with all the electrons."}, "notes": ["Sites are numbered by element in the order of the structure's list, and are given only where an element's atoms differ by 0.05 e or more.", "A Bader charge is not an oxidation state: in a salt it's usually smaller, and in an alloy it also counts how the atoms share the space.", "Our own script averages the atoms' charges, and gives any maximum of the density on a bond between two like atoms of a non-metal or metalloid to those atoms.", "Electrons between the atoms, as in an electride, count as an atom's unless the density has a maximum there."], "values": {"mean_charges_e": {"La": 1.3, "Cu": -0.89, "In": -0.69}, "charges_of_unlike_sites_e": {"In1": -0.58, "In2": -0.71, "In3": -0.72}, "mean_basin_volumes_Å3": {"La": 24.7, "Cu": 21.4, "In": 31.5}}, "structure": {"cell": {"a": 7.845, "b": 3.815, "c": 10.02, "beta": 94.28}, "sites": [["La", "2m", 0.2573, 0, 0.5553], ["La", "2m", 0.3308, 0, 0.133], ["Cu", "2n", 0.441, 0.5, 0.3734], ["In", "1b", 0, 0.5, 0], ["In", "2n", 0.0557, 0.5, 0.3062], ["In", "2n", 0.3109, 0.5, 0.838]], "relaxed_in": "r²SCAN", "starting_structure": "a calculated one from the Alexandria database"}, "ground_state": {"method": "r²SCAN", "program": "our DFT code", "energy_above_hull_meV_per_atom": 108, "magnetic_order": "none"}, "run_times": {"this_property": ["Our DFT code, r²SCAN single point with Bader charges (11 atoms, 300 k-points): 19 s on 16 vCPUs (Intel Xeon)."]}}